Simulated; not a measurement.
{"defect": "C in place of O", "place": "in the electrode's outer plane at interface 1", "stack": "amorphous HfO₂ between Ti₃AlC(001) electrodes", "series": ["C in place of O, in a stack of amorphous HfO₂ between Ti₃AlC(001) electrodes, by its depth", "Impurities in place of O at interface 1, in a stack of amorphous HfO₂ between Ti₃AlC(001) electrodes, by the element", "C in place of O at the interface, for amorphous HfO₂ between electrodes, by the electrode"], "model": "The clean cell has 285 atoms and an area of 139 Å², with sides of 11.8 and 11.8 Å. It repeats the electrode and the oxide with no vacuum, so it's a shorted capacitor with two interfaces, whose outer planes of metal are 18.5 Å apart. The electrode is 5 atomic planes of cubic antiperovskite Ti₃AlC(001), ending in its planes of Ti and Al, as a stand-in for TiAlC. It has r²SCAN's lattice. The oxide has its exact formula, with no further oxygen for the electrode. So thin a glass lies partly in layers along the electrodes. The learned potential PET-MAD melted the oxide and cooled it over 19 ps to its bulk's density, with springs that kept the electrode whole and the layers from mixing. r²SCAN took the lowest of 3 such stacks, tried 14 local disturbances on it (none of the last round lowered it by over 0.06 eV), and relaxed its atoms and period. It is one model, and a real interface has many structures. A barrier comes from a straight line through the oxide's inner potentials, extended towards the metal, though in a glass they can bend. ", "method": "Plane-wave PAW DFT, with waves that fade out about a cutoff of 510 eV and end at 561, a shifted 2×2×1 k-mesh and 0.2 eV of Gaussian smearing, extrapolated to none. The meta-GGA r²SCAN relaxed all the atoms. The screened hybrid HSE06, the meta-GGA LAK and the GGA PBEsol are single points on its structures. Each functional's last run had a search for lower electronic states, and a free spin unless a note says otherwise. A hybrid gives the oxide the widest gap of these, and is the least suited to the metal. The learned potential PET-MAD relaxed 11 starts at this site. r²SCAN relaxed 2 of the resulting forms. Before r²SCAN's lowest form was chosen, another learned potential relaxed 64 distortions of the best so far, which gave no new form to try. The lattice is the clean stack's. Every formation energy includes r²SCAN's step to a 4×4×1 mesh, which is −0.01 eV. The oxide's band edges are its bulk's in the same functional, lined up by the potential at its inner atoms. A glass's lie in the tails of its bands. The cell is neutral, so any charge on the defect comes from the electrodes, whose Fermi level sets it. Every value is for this cell's 7.2 × 10¹³ defects per cm², with no correction to a lone defect. Inside the oxide that density favours smaller charges, lowers a positive defect's levels and raises a negative one's. No value has vibrations or temperature.", "known_errors": "Against 10 measured barriers for electrons, in stacks with stoichiometric interfaces, HSE06 was 1.34 eV off on average (42% of their size), mostly too low. That failed our check, as it did no better between like cases than predicting no change. Against 8 measured barriers for electrons, in stacks with oxidised interfaces, HSE06 was 0.80 eV off on average (25% of their size), mostly too low. That failed our check, as it did no better between like cases than predicting no change. A defect's shift of the barrier had the measured sign in 9 of 9 cases in HSE06, as a median over sites, though 7 of those medians were under 0.1 eV. No formation energy or size of a shift was checked. Where this model's barriers differ from a real gate's, a defect inside the oxide can take another charge there, and its energy differs by about its charge times that. In r²SCAN, doubling the cell's area (at one k-point) lowered the formation energies of charged defects inside the oxide by 0.07 to 0.21 eV in HfO₂ (four cases, averaging 3.5% of their mean size) and by 0.4 to 0.5 eV in SiO₂ (three, 23%). It moved two in amorphous Al₂O₃ by −0.1 and +0.7 eV, the second of which had rebuilt the small cell's glass, and two at an interface by up to 0.06 eV. A harder search, from other random starts, agreed within 0.02 eV in 22 of 23 sampled cases, and lowered one O vacancy in a glass by 1.4 eV (23%). Both used only PET-MAD. Further starts from another learned potential lowered 5 of 50 cases by over 0.1 eV, by a median of 0.4 eV (19%) and up to 4.8, and the method says whether this case had those. No search annealed, so a lower form can still be missed, above all in a glass.", "notes": ["In r²SCAN the bonding also changed over 5 Å from the defect (Hf130–O248), which is particular to this model, and the bands' shifts include that dipole.", "The barrier's shift is this form's, and not the defect's in general. In r²SCAN another form is as low, within 0.01 eV, and at this cell's density shifts it by +0.02 eV instead of +0.14.", "In LAK, r²SCAN and PBEsol the oxide's inner atoms hold a little charge at the Fermi level, in the tails of the electrode's states or in states of their own.", "With a free spin HSE06 makes a false magnet of this electrode (0.10 μB on its average atom), so its values here have no spin.", "In LAK and r²SCAN the spins of far atoms differ from the clean stack's, which adds noise to that energy."], "conventions": "A formation energy exchanges atoms with graphite and O₂ molecules. A solid element has its r²SCAN structure and no spin. Edges and peaks count from the Fermi level, and the near atoms' places from the defect, with z rising through the oxide from interface 1 to 2. The barrier runs from the Fermi level to the oxide's conduction edge. The bands' shift fades towards a far electrode because the two are shorted. The barrier's shift follows that of the bands back to the nearer interface, and a positive one raises the electrode's effective work function.", "the_site_in_the_clean_stack_in_r²SCAN": [{"atom": "O237", "bonds_angstrom": ["Al 1.83", "Hf 2.07", "Hf 2.14"], "bader_charge": -1.54}], "electron_barrier_of_the_clean_interface_eV": {"HSE06": 1.19, "LAK": 0.94, "r²SCAN": 0.91, "PBEsol": 0.75}, "agreement_of_the_functionals": {"formation_energy": "the same sign in all, with a spread of 0.66 eV, or 14% of its mean size", "shift_of_the_barrier": "the same sign in all, with a spread of 0.02 eV, or 14% of its mean size"}, "relaxed_structure": {"r²SCAN": {"bonds_angstrom": {"C286": {"Ti84": 2.07, "Al91": 2.11, "Ti86": 2.13, "Al85": 2.17, "Ti65": 2.22, "Hf154": 2.3}}, "new_bonds_between_host_atoms_angstrom": {"Al94–O218": 2.04, "Hf133–O140": 2.27}, "broken_bonds_angstrom": {"Ti90–Al94": 3.28, "Al91–O140": 3.12, "Hf130–O248": 2.96}, "largest_move_of_a_host_atom_angstrom": {"within 5 Å": 1.03, "beyond": 0.32}, "near_atoms_angstrom": {"C286": [0.0, 0.0, 0.0], "Ti84": [1.35, 1.55, -0.21], "Al91": [-1.41, 1.46, -0.57], "Ti86": [-1.59, -1.39, -0.21], "Al85": [1.43, -1.61, -0.25], "Ti65": [0.14, -0.09, -2.21], "Hf154": [-0.13, 0.25, 2.28], "O140": [-2.16, -0.55, 1.7], "O185": [1.37, 1.73, 1.8], "C66": [-1.39, -1.47, -2.36], "C64": [1.55, 1.45, -2.34], "O218": [-1.56, -3.09, 1.17], "O208": [-0.53, -1.6, 3.3], "Ti63": [3.04, 0.01, -2.25], "Ti75": [-2.86, 0.01, -2.52], "Ti77": [0.07, -2.98, -2.44], "Ti72": [0.08, 2.92, -2.52]}}}, "electrons": {"HSE06": {"oxide_edges_nearest_the_defect_in_the_clean_stack_eV": {"valence": -4.36, "conduction": 1.19}, "bader_charges": {"C286": -2.6, "Ti84": 1.52, "Al91": -0.3, "Ti86": 1.6, "Al85": -0.3, "Ti65": 1.37, "Hf154": 2.6}, "their_changes_from_the_clean_stack": {"Ti84": 0.27, "Al91": 0.1, "Ti86": 0.21, "Al85": -0.16, "Ti65": 0.17, "Hf154": -0.15}, "shift_of_the_oxide's_bands_eV_by_distance_from_that_interface": {"4 Å": 0.1, "7 Å": 0.09, "9 Å": 0.07, "12 Å": 0.06, "14 Å": 0.02}}, "LAK": {"oxide_edges_nearest_the_defect_in_the_clean_stack_eV": {"valence": -3.65, "conduction": 0.94}, "bader_charges": {"C286": -2.7, "Ti84": 1.61, "Al91": -0.49, "Ti86": 1.68, "Al85": -0.5, "Ti65": 1.5, "Hf154": 2.61}, "their_changes_from_the_clean_stack": {"Ti84": 0.23, "Al91": 0.17, "Ti86": 0.19, "Al85": -0.09, "Ti65": 0.15, "Hf154": -0.14}, "spin_on_the_near_atoms_muB": 0.02, "shift_of_the_oxide's_bands_eV_by_distance_from_that_interface": {"4 Å": 0.1, "7 Å": 0.1, "9 Å": 0.08, "12 Å": 0.06, "14 Å": 0.02}}, "r²SCAN": {"oxide_edges_nearest_the_defect_in_the_clean_stack_eV": {"valence": -3.54, "conduction": 0.91}, "bader_charges": {"C286": -2.58, "Ti84": 1.5, "Al91": -0.34, "Ti86": 1.58, "Al85": -0.35, "Ti65": 1.37, "Hf154": 2.54}, "their_changes_from_the_clean_stack": {"Ti84": 0.25, "Al91": 0.12, "Ti86": 0.2, "Al85": -0.14, "Ti65": 0.17, "Hf154": -0.15}, "spin_on_the_near_atoms_muB": 0.02, "shift_of_the_oxide's_bands_eV_by_distance_from_that_interface": {"4 Å": 0.1, "7 Å": 0.09, "9 Å": 0.07, "12 Å": 0.05, "14 Å": 0.02}}, "PBEsol": {"oxide_edges_nearest_the_defect_in_the_clean_stack_eV": {"valence": -3.14, "conduction": 0.75}, "bader_charges": {"C286": -2.43, "Ti84": 1.37, "Al91": -0.16, "Ti86": 1.45, "Al85": -0.17, "Ti65": 1.22, "Hf154": 2.42}, "their_changes_from_the_clean_stack": {"Ti84": 0.25, "Al91": 0.08, "Ti86": 0.19, "Al85": -0.16, "Ti65": 0.18, "Hf154": -0.16}, "spin_on_the_near_atoms_muB": 0.0, "shift_of_the_oxide's_bands_eV_by_distance_from_that_interface": {"4 Å": 0.08, "7 Å": 0.09, "9 Å": 0.06, "12 Å": 0.05, "14 Å": 0.02}}}, "run_times": ["search of the defect's forms with the learned potential PET-MAD (285 atoms): 281 s on 16 vCPUs (Intel Xeon).", "relaxation with r²SCAN (285 atoms): 162 s on 16 vCPUs (AMD EPYC).", "single point with r²SCAN, 2 runs (285 atoms): 2,310 to 3,974 s each on 32 vCPUs (AMD EPYC).", "relaxation with r²SCAN, 3 runs (285 atoms): 1,094 to 3,582 s each on 32 vCPUs (AMD EPYC, AMD EPYC 9755, Intel Xeon).", "relaxations with a learned potential, and not DFT (285 atoms): 6 s on one shared H100.", "single point with r²SCAN, 2 runs (285 atoms): 125 s each on one H100.", "single point with r²SCAN (285 atoms): 148 s on one H200.", "relaxation with r²SCAN (285 atoms): 72 s on one H100.", "single point with HSE06, 2 runs (285 atoms): 116 to 978 s each on one H200.", "single point with HSE06 (285 atoms): 116 s on one H100.", "single point with LAK (285 atoms): 3,416 s on 32 vCPUs (AMD EPYC).", "single point with LAK (285 atoms): 353 s on one H100.", "single point with PBEsol (285 atoms): 959 s on 32 vCPUs (Intel Xeon).", "single point with PBEsol (285 atoms): 43 s on one H100."]}